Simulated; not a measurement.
{"formula": "SiSe2", "space_group": "P2_1/c", "property": "dielectric response", "method": {"name": "r²SCAN perturbation theory for the field, and r²SCAN+rVV10 finite displacements for the vibrations, at 0 K", "program": "dft", "known_error": "In our tests against measurements, in r²SCAN, electronic permittivities of main-group and closed-shell compounds were typically 4% too high (65 crystals), and static ones under 20 were 4% off (85, mostly measured at room temperature)."}, "notes": ["The indices and the reflectance, at normal incidence, hold well below the gap and above the vibrations, and the polarisability is by Clausius and Mossotti's relation. A single permittivity is a mean over directions, and the single index and the reflectance follow from the mean electronic permittivity. The principal indices are listed lowest first, and the birefringence is their spread.", "Tensors have x along a and y in the plane of a and b, and a Born tensor is that of the atom at its site's listed position, with a row for each direction of the field. An element's sites are numbered in the structure's order.", "The listed frequencies are harmonic, at Γ and transverse, with each degenerate set given once. Stability away from Γ wasn't calculated.", "The remaining notes are on the crystal's structure and ground state.", "The gap in r²SCAN+rVV10 is typically 20 to 30% too narrow, by our tests."], "structure": {"cell": {"a": 6.303, "b": 16.983, "c": 6.173, "beta": 100.23}, "sites": [["Si", "4e", 0.1231, 0.0644, 0.1221], ["Si", "4e", 0.3649, 0.1951, 0.3578], ["Se", "4e", 0.0084, 0.0488, 0.7525], ["Se", "4e", -0.0024, 0.681, 0.2583], ["Se", "4e", 0.4929, 0.1918, 0.7288], ["Se", "4e", 0.4856, 0.0778, 0.2434]], "relaxed_in": "r²SCAN+rVV10", "starting_structure": "a calculated one from the Materials Cloud three-dimensional crystals database, as copied in the data set Massive Atomic Diversity"}, "values": {"static_permittivity": 6.29, "electronic_permittivity": 5.1, "ionic_permittivity": 1.18, "refractive_index": 2.26, "principal_refractive_indices": [2.14, 2.311, 2.322], "birefringence": 0.182, "reflectance_below_the_gap": 0.149, "electronic_polarisability_Å3_per_formula_unit": 11.2, "static_permittivity_tensor": [[5.07, 0, 0.22], [0, 7.17, 0], [0.22, 0, 6.62]], "electronic_permittivity_tensor": [[4.6, 0, 0.12], [0, 5.34, 0], [0.12, 0, 5.37]], "born_charges_e": [{"site": "Si1", "mean": 2.18, "tensor": [[1.69, 0.66, 0.6], [1.01, 3.0, 1.11], [0.54, 0.6, 1.83]]}, {"site": "Si2", "mean": 2.37, "tensor": [[1.52, 0.36, 0.02], [0.85, 2.69, 0.87], [0.11, -0.5, 2.9]]}, {"site": "Se1", "mean": -1.09, "tensor": [[-0.62, -0.41, -0.26], [-0.53, -1.45, -0.46], [-0.27, -0.15, -1.21]]}, {"site": "Se2", "mean": -1.07, "tensor": [[-0.98, 0.2, -0.22], [0.38, -1.47, 0.5], [-0.28, 0.26, -0.77]]}, {"site": "Se3", "mean": -1.27, "tensor": [[-0.58, 0.17, 0.13], [0.15, -1.32, -0.54], [0.15, -0.49, -1.91]]}, {"site": "Se4", "mean": -1.11, "tensor": [[-1.04, -0.09, -0.26], [-0.37, -1.45, -0.59], [-0.25, -0.33, -0.85]]}], "infrared_active_frequencies_cm-1": [31, 42, 42, 53, 65, 69, 85, 91, 97, 102, 106, 125, 126, 130, 140, 148, 175, 204, 212, 233, 236, 348, 355, 374, 380, 429, 435, 451, 460, 465, 466, 468, 482], "permittivity_that_each_adds": [0.0, 0.01, 0.0, 0.01, 0.0, 0.0, 0.0, 0.0, 0.0, 0.03, 0.02, 0.03, 0.0, 0.02, 0.0, 0.0, 0.0, 0.0, 0.0, 0.0, 0.0, 0.05, 0.0, 0.18, 0.51, 0.02, 0.14, 0.08, 0.01, 0.01, 0.01, 0.0, 0.01], "other_optical_frequencies_cm-1": [28, 45, 51, 54, 58, 61, 75, 82, 83, 85, 98, 105, 114, 122, 128, 130, 137, 164, 176, 189, 221, 228, 241, 242, 342, 347, 354, 357, 374, 421, 444, 446, 472, 475, 494, 494], "highest_polar_longitudinal_frequency_cm-1": 486}, "measured": ["Measured on SiSe2 (bulk chain structure of edge-sharing tetrahedra, Ibam): highest zone-centre phonon 515 cm⁻¹ (Raman)."], "ground_state": {"method": "r²SCAN+rVV10", "program": "dft", "energy_above_hull_meV_per_atom": 0, "magnetic_order": "none"}, "notes_on_the_results": {"notes": ["Light that passes straight through the layers has indices of 2.300 and 2.311, which differ by 0.011.", "Of the 1.18 that the ions add to the mean permittivity, 0.51 comes from the vibration at 380 cm⁻¹ (kinetic energy 84% Si and 16% Se), 0.18 from that at 374 cm⁻¹ (79% Si and 21% Se) and 0.14 from that at 435 cm⁻¹ (84% Si and 16% Se). The polar vibrations' mean frequency, weighted by what each adds and taken over inverse squares, is 279 cm⁻¹. That leaves out those under 102 cm⁻¹, which together add only 0.04.", "The lowest optical vibration's kinetic energy is 87% Se and 13% Si, and the highest one's 89% Si and 11% Se.", "The structure's symmetry forbids piezoelectricity."]}, "run_times": {"this_property": ["r²SCAN+rVV10 finite-difference Γ-point phonons with their ground state (24 atoms, 30 k-points): 37 min on 16 vCPUs (Intel Xeon).", "r²SCAN DFPT permittivity and Born charges with their ground state (24 atoms, 30 k-points, 288-point k-mesh for the field's response in a reduced basis): 22 min on 16 vCPUs (Intel Xeon).", "Together these used 16 vCPU-hours."]}}